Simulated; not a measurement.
{"formula": "Ba3B2N4", "space_group": "Immm", "property": "electric field gradients and quadrupole couplings", "method": {"name": "r²SCAN", "program": "dft", "known_error": "In our tests on 74 crystals, 83 quadrupole couplings of various elements lay typically 10% from the measured ones, and within 25% four times in five, though small ones can be far off."}, "notes": ["The gradients are for atoms at rest. Vzz is the tensor's principal value of largest size. A coupling is the size of eQVzz/h, for the isotope's tabulated quadrupole moment Q (Stone, IAEA, INDC(NDS)-0833, 2021). A site's number counts its element's sites in the structure's order.", "The remaining notes are on the crystal's structure and ground state.", "The gap in r²SCAN is typically 20 to 30% too narrow, by our tests."], "values": {"sites": {"Ba1": {"Vzz_1e21_V_per_m2": 11.6, "asymmetry": 0.42, "isotope": "137Ba", "quadrupole_coupling_size_MHz": 66.2, "highest_NQR_line_MHz": 34.1}, "Ba2": {"Vzz_1e21_V_per_m2": -12.6, "asymmetry": 0.37, "isotope": "137Ba", "quadrupole_coupling_size_MHz": 71.8, "highest_NQR_line_MHz": 36.7}, "B": {"Vzz_1e21_V_per_m2": -3.41, "asymmetry": 0.01, "Vzz_axis": "along c (towards a neighbouring N)", "isotope": "11B", "quadrupole_coupling_size_MHz": 3.35, "highest_NQR_line_MHz": 1.67}, "N": {"Vzz_1e21_V_per_m2": -2.04, "asymmetry": 0.07, "isotope": "14N", "quadrupole_coupling_size_MHz": 1.01, "highest_NQR_line_MHz": 0.773}}}, "structure": {"cell": {"a": 4.065, "b": 7.261, "c": 11.56}, "sites": [["Ba", "2a", 0, 0, 0], ["Ba", "4j", 0.5, 0, 0.3015], ["B", "4h", 0, 0.2242, 0.5], ["N", "8l", 0, 0.2467, 0.3849]], "relaxed_in": "r²SCAN", "starting_structure": "a calculated one from the Alexandria database"}, "ground_state": {"method": "r²SCAN", "program": "dft", "energy_above_hull_meV_per_atom": 28, "magnetic_order": "none"}, "notes_on_the_results": {"notes": ["By Löwdin's projections, B's p orbital along the axis of Vzz holds 0.81 electrons, and the two across it 0.70 each on average. These counts move charge from anions to cations, so they compare only between sites with like neighbours, and to about 0.03 electron. In our tests an imbalance of under 0.2 electron followed the gradient poorly.", "The remaining notes are on the crystal's structure and ground state.", "The crystal lies 28 meV per atom above another structure of this formula, a measured one (COD 1510704) in space group P2_12_12_1."]}, "run_times": {"this_property": ["r²SCAN single point with electric field gradients (9 atoms, 288 k-points): 9 s on 4 vCPUs (AMD EPYC).", "r²SCAN single point (9 atoms, 288 k-points): 10 s on 4 vCPUs (AMD EPYC).", "Together these used 76 vCPU-seconds."]}}